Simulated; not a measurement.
{"formula": "PuZrF7", "space_group": "P2_1", "property": "magnetic ground state among collinear orders", "method": {"name": "r²SCAN", "program": "dft", "known_error": "On compounds of Ce, Yb and the actinides in our tests, it told rightly whether a magnet has a net moment or is an antiferromagnet in 29 of 41, and gave moments to 30 of 43 that have no magnetic order."}, "notes": ["The moments are spins alone, and a site's is that within a sphere whose radius is about 0.4 of its atom's shortest bond.", "The values with spin–orbit coupling rest on a further run, with no atom moved and the spins started along c. All the others leave it out. A small change in an actinide's spin doesn't show that the coupling matters little.", "A partly filled 5f shell has several states in r²SCAN, and a calculation can end in one that is up to 0.1 eV per atom above the lowest, with another gap and another ranking of the magnetic orders.", "The moments on plutonium are the spins alone, without the orbital moment, which opposes the spin and is usually as large or larger. The real moments on plutonium, and their order, may be quite different, or they may vanish. With five 5f electrons plutonium's real moment is about 1 μB at most, and with six it is zero, so a larger spin here doesn't mean a larger real moment.", "r²SCAN puts the filled 5f levels of plutonium too high and the empty ones too low, so the real gap may be much wider than r²SCAN's, as it was by 1.5 to 2 eV in our tests of three dioxides.", "With spin–orbit coupling a gap in r²SCAN is usually too narrow, so it needn't be nearer the real one than the gap without."], "caution": "Some of these results are doubtful; see the notes after them.", "values": {"magnetic_order": "ferromagnetic", "kind_of_order_is_decided_in_this_method": false, "net_moment_μB_per_formula_unit": 5.0, "magnetisation_T": 0.38, "site_moments_μB": {"Pu": 4.38}, "with_spin_orbit": {"sizes_of_spin_moments_μB": {"Pu": 4.23}, "net_spin_moment_μB_per_formula_unit": 4.86}, "without_it_on_the_same_k_points": {"sizes_of_spin_moments_μB": {"Pu": 4.38}, "net_spin_moment_μB_per_formula_unit": 5.0}, "list_of_orders": [{"order": "spins opposed in none of the Pu–Pu pairs at 4.44 Å, all at 6.24 Å and all at 6.77 Å", "energy_meV_per_magnetic_atom": -2.1}, {"order": "spins opposed in all of the Pu–Pu pairs at 4.44 Å, all at 6.24 Å and none at 6.77 Å", "energy_meV_per_magnetic_atom": -1.3}, {"order": "spins opposed in none of the Pu–Pu pairs at 4.44 Å, all at 6.24 Å and none at 6.77 Å", "energy_meV_per_magnetic_atom": -0.9}, {"order": "parallel spins", "energy_meV_per_magnetic_atom": 0}]}, "structure": {"cell": {"a": 6.241, "b": 5.849, "c": 8.498, "beta": 101.99}, "sites": [["Pu", "2a", 0.1653, 0, 0.182], ["Zr", "2a", 0.303, 0.0103, 0.7183], ["F", "2a", 0.0654, 0.6827, 0.0218], ["F", "2a", 0.0516, 0.7938, 0.7105], ["F", "2a", 0.1053, 0.2835, 0.7181], ["F", "2a", 0.2517, 1.0043, 0.4785], ["F", "2a", 0.3564, 0.0174, 0.962], ["F", "2a", 0.4507, 0.7368, 0.2791], ["F", "2a", 0.4697, 0.2591, 0.2594]], "relaxed_in": "r²SCAN", "starting_structure": "a guess, made by putting other elements into another crystal's structure, and relaxing or resizing it with learned potentials"}, "ground_state": {"method": "r²SCAN", "program": "dft", "energy_above_hull_meV_per_atom": 48}, "notes_on_the_results": {"notes": ["By their coarse meshes of k-points, the list's energies can be several meV off.", "The magnetic order is undecided, since the lowest states are too close to rank with confidence. One of them has opposed spins and no net moment, and the values are for another. The pairs that F bridges at over 140° are Pu–F–Pu at 4.44 Å (151°).", "This is the lowest state found from ten collinear starts. The list's distances and energies, per Pu, are from rougher runs with fewer k-points, on the structure relaxed from parallel spins. With the full k-points, and relaxed only where that promised a gain, the best other state lies 0.1 meV per Pu higher. The list leaves out further states, from 0.0 up."]}}